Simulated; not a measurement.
{"formula": "C15H12BrN3O", "space_group": "P2_1", "property": "Bader charges", "method": {"name": "r²SCAN+rVV10, with Bader's analysis of the density", "program": "our DFT code", "known_error": "In our tests on over 100 crystals, our DFT code's and VASP's mean charges of an element differed by 0.01 e in the median, and by about 0.3 e at most, in perchlorates, where our DFT code's match a calculation with all the electrons."}, "notes": ["Sites are numbered by element in the order of the structure's list, and are given only where an element's atoms differ by 0.05 e or more.", "A Bader charge is not an oxidation state: in a salt it's usually smaller, and in an alloy it also counts how the atoms share the space.", "Our own script averages the atoms' charges, and gives any maximum of the density on a bond between two like atoms of a non-metal or metalloid to those atoms.", "The remaining notes are on the crystal's structure and ground state.", "In a crystal of molecules, the gap in r²SCAN+rVV10 was typically 35 to 45% narrower than by G₀W₀ in our tests."], "values": {"mean_charges_e": {"C": 0.06, "H": 0.07, "O": -1.18, "N": -0.14, "Br": -0.11}, "charges_of_unlike_sites_e": {"C1": -0.04, "C2": -0.03, "C3": -0.04, "C4": -0.05, "C5": -0.05, "C6": -0.04, "C7": -0.04, "C8": -0.04, "C9": -0.04, "C10": -0.03, "C11": 1.04, "C12": -0.03, "C13": -0.05, "C14": -0.04, "C15": 0.34, "N1": 0.09, "N2": -0.18, "N3": -0.34}, "mean_basin_volumes_Å3": {"C": 10.2, "H": 6.1, "O": 18.1, "N": 14.7, "Br": 34.5}}, "structure": {"cell": {"a": 7.221, "b": 5.509, "c": 16.298, "beta": 89.91}, "sites": [["C", "2a", 0.1345, -0.0189, 0.418], ["C", "2a", 0.1681, 0.39, 0.9609], ["C", "2a", 0.1764, 0.0394, 0.4988], ["C", "2a", 0.1882, 0.1334, 0.3544], ["C", "2a", 0.1965, 0.425, 0.0442], ["C", "2a", 0.2229, 0.5664, 0.9049], ["C", "2a", 0.2465, 0.5, 0.2232], ["C", "2a", 0.2712, 0.2533, 0.5157], ["C", "2a", 0.2796, 0.6386, 0.0725], ["C", "2a", 0.283, 0.3486, 0.3708], ["C", "2a", 0.307, 0.6914, 0.1608], ["C", "2a", 0.3074, 0.7787, 0.9324], ["C", "2a", 0.3233, 0.4073, 0.4522], ["C", "2a", 0.3356, 0.8145, 0.0156], ["C", "2a", 0.3525, 0.5126, 0.3035], ["H", "2a", 0.0596, 0.816, 0.4042], ["H", "2a", 0.1033, 0.2245, 0.9396], ["H", "2a", 0.1335, 0.9193, 0.5482], ["H", "2a", 0.1509, 0.2851, 0.0864], ["H", "2a", 0.1547, 0.0818, 0.292], ["H", "2a", 0.2008, 0.5371, 0.8399], ["H", "2a", 0.2492, 0.3168, 0.1983], ["H", "2a", 0.3025, 0.3024, 0.5786], ["H", "2a", 0.3565, 0.7007, 0.3243], ["H", "2a", 0.3503, 0.9161, 0.8887], ["H", "2a", 0.3957, 0.5748, 0.4659], ["H", "2a", 0.4011, 0.9784, 0.0379], ["O", "2a", 0.3693, 0.8846, 0.1846], ["N", "2a", 0.3208, 0.5749, 0.6925], ["N", "2a", 0.3928, 0.7542, 0.7045], ["N", "2a", 0.4495, 0.9592, 0.7196], ["Br", "2a", 0.0186, 0.0782, 0.759]], "relaxed_in": "r²SCAN+rVV10", "starting_structure": "a measured one from the Crystallography Open Database"}, "ground_state": {"method": "r²SCAN+rVV10", "program": "our DFT code", "energy_above_hull_meV_per_atom": 327, "magnetic_order": "none"}, "notes_on_the_results": {"notes": ["The remaining notes are on the crystal's structure and ground state.", "Its volume ends 8% smaller than in the measured structure from which it began. The calculation leaves out thermal and zero-point expansion."]}, "run_times": {"this_property": ["Our DFT code, r²SCAN+rVV10 single point with Bader charges (64 atoms, 72 k-points): 44 s on 16 vCPUs (Intel Xeon)."]}}